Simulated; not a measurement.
{"material": "Hf₅Sn₃ on InP(001)", "family": "metallic compounds on III–V and II–VI semiconductors", "design": {"semiconductor": "InP", "face": "(001)", "contact": "Hf5Sn3"}, "name": "Hf₅Sn₃ on InP(001)", "semiconductor": "InP", "semiconductor_face": "(001)", "contact": "Hf5Sn3", "contact_structure": "relaxed from COD 1523285", "contact_space_group": "P6_3/mcm", "spin": "none, so any magnetic order is left out", "terminating_element": null, "segregated_element": null, "method": "Periodic cells of alternating semiconductor and contact, each with two interfaces and its own orientation of the contact, which takes the strain. The learned potential PET-MAD chose each cell's endings and arrangement. Our DFT code then relaxed all but the semiconductor's middle in r²SCAN (PAW, 480 eV). A barrier joins r²SCAN's Fermi level to the bulk's HSE06 band edges through the electrostatic potential in that middle, with spin–orbit coupling in the valence edge. It and the interface energy are means of the cell's two interfaces. The interface energy is against the bulk semiconductor and the strained contact, whose strain energy is the learned potential's, at the chemical potentials given, and against the pure element for any added atoms. A relaxation has settled once its forces are under 0.12 eV/Å and the next step promises under 0.03 eV, or once they are under 0.35 eV/Å and two steps have gained under 0.03 eV.", "check_against_measurements": {"summary": "This method failed its comparison with measurements on such contacts. Against 47 published barriers of cleanly laid contacts on III–V crystals, nearly all pure metals and two on an antimony-covered face, it was 0.30 eV off (root mean square), and 0.19 eV too low on average. The difference between two contacts on one crystal was 0.22 eV off, which is worse than the 0.17 eV of predicting none, though the difference between two semiconductors under one metal did beat that. These compounds, the ordered alloys and interface energies are unchecked. So these values are this method's, and aren't known to be a real contact's.", "properties": {}}, "notes": ["every interface is clean and at 0 K; the search lets the outer 3 to 4 Å of each crystal mix, which for a reactive metal can take up most or all of the contact, as that may be only 11 Å thick", "the search is short and can miss the lowest arrangement, and the barriers have no image lowering or band bending", "the k-mesh is shifted to leave out the zone's centre, so states at a band's very edge aren't sampled; a negative barrier means that the Fermi level lies in the band, and its size is rough", "VASP supplied the band edges' small steps from the k-mesh to the true extrema, and the spin–orbit shift"], "caution": "Some of these results are doubtful; see the notes after them.", "electron_barrier_eV": 0.41, "hole_barrier_eV": 0.93, "hse06_band_gap_eV": 1.34, "interface_energy_J_per_m2": -0.19, "values_are": "means over the cells", "cells_without_a_result": 0, "barrier_standard_error_eV": 0.14, "barrier_standard_error_is": "from the 0.14 eV by which such a contact's cells usually scatter", "chemical_potentials_against_the_elements_eV": {"In": -0.38, "P": -0.38, "Hf": -0.38, "Sn": -0.64}, "cells": [{"contact_face": "(10-10)", "contact_strains_percent": [5.3, 3.5], "area_angstrom2": 104.6, "formula": "Hf46In48P52Sn26", "electron_barrier_eV": 0.41, "hole_barrier_eV": 0.93, "interface_energy_J_per_m2": -0.19, "rough_electron_barriers_at_the_semiconductors_upper_and_lower_faces_from_the_field_in_its_middle_eV": [0.32, 0.49], "k_mesh": [4, 2, 1], "largest_force_eV_per_angstrom": 0.046, "relaxation_settled": true, "thickest_mixed_layer_angstrom": 1.9, "contact_atoms": 72, "contact_atoms_over_3.6_angstrom_from_the_semiconductors": 44, "structure_from_the_learned_potential": {"lattice_angstrom": [[4.174, 4.174, 0.0], [-12.523, 12.523, 0.0], [2.331, -5.657, 40.05]], "species": ["Sn", "Sn", "Sn", "Sn", "Hf", "Hf", "Hf", "Hf", "Hf", "Hf", "Hf", "Hf", "P", "Hf", "Hf", "Hf", "Hf", "Sn", "P", "Sn", "P", "P", "P", "Sn", "Hf", "In", "In", "In", "In", "In", "In", "P", "P", "P", "P", "P", "P", "In", "In", "In", "In", "In", "In", "P", "P", "P", "P", "P", "P", "In", "In", "In", "In", "In", "In", "P", "P", "P", "P", "P", "P", "In", "In", "In", "In", "In", "In", "P", "P", "P", "P", "P", "P", "In", "In", "In", "In", "In", "In", "P", "P", "P", "P", "P", "P", "In", "In", "In", "In", "In", "In", "P", "P", "P", "P", "P", "P", "In", "In", "In", "In", "In", "In", "P", "P", "P", "P", "P", "P", "In", "In", "In", "In", "In", "In", "Hf", "Sn", "P", "P", "P", "Sn", "Sn", "Hf", "Hf", "Hf", "P", "Hf", "P", "Hf", "Hf", "Hf", "Hf", "Hf", "Hf", "Hf", "Hf", "Sn", "Sn", "Sn", "Sn", "Sn", "Sn", "Sn", "Sn", "Hf", "Hf", "Hf", "Hf", "Hf", "Hf", "Hf", "Hf", "Hf", "Hf", "Hf", "Hf", "Sn", "Sn", "Sn", "Sn", "Hf", "Hf", "Hf", "Hf", "Hf", "Hf", "Hf", "Hf", "Sn", "Sn", "Sn", "Sn"], "cartesian_positions_angstrom": [[-4.785, 10.628, -15.904], [1.534, 4.401, -15.765], [-4.261, 5.981, -15.804], [-10.55, 12.285, -15.745], [-5.594, 13.525, -15.304], [0.712, 7.281, -15.249], [-1.366, 5.208, -15.205], [-7.668, 11.409, -15.2], [-6.288, 8.017, -14.78], [-8.946, 14.892, -14.675], [-0.063, 1.825, -14.671], [-2.715, 8.614, -14.685], [-8.112, 9.413, -13.377], [-4.978, 11.061, -13.098], [1.334, 4.688, -12.948], [-10.375, 12.11, -12.904], [-4.075, 5.89, -12.911], [-1.796, 3.547, -12.803], [-4.499, 8.462, -12.86], [-7.298, 13.276, -12.796], [3.833, 4.202, -12.793], [1.766, 2.14, -12.773], [-2.486, 10.395, -12.823], [-0.931, 7.006, -12.746], [-6.612, 8.441, -11.565], [-6.872, 11.195, -10.717], [-9.881, 10.498, -10.388], [-2.373, 6.111, -10.364], [-1.528, 2.162, -10.279], [-5.426, 5.889, -10.196], [1.281, 2.111, -10.15], [-6.222, 8.174, -9.03], [2.055, 4.221, -8.924], [-10.456, 12.557, -8.887], [-2.076, 8.152, -8.814], [-2.071, 4.161, -8.772], [-6.268, 12.739, -8.802], [-4.127, 12.47, -7.449], [-8.386, 12.607, -7.368], [0.014, 8.29, -7.322], [-4.194, 8.349, -7.416], [4.147, 4.148, -7.413], [0.025, 4.212, -7.35], [-8.326, 10.427, -5.967], [-8.359, 14.646, -5.869], [-4.185, 6.264, -5.914], [-4.178, 10.419, -5.926], [0.002, 2.078, -5.919], [0.006, 6.247, -5.844], [-6.262, 6.262, -4.428], [-6.262, 10.436, -4.428], [2.087, 6.262, -4.428], [-2.087, 6.262, -4.428], [-6.262, 14.611, -4.428], [-10.436, 14.611, -4.428], [-6.262, 8.349, -2.952], [-6.262, 12.524, -2.952], [-2.087, 4.174, -2.952], [-2.087, 8.349, -2.952], [-10.436, 12.524, -2.952], [2.087, 4.174, -2.952], [0.0, 8.349, -1.476], [-4.174, 8.349, -1.476], [4.174, 4.174, -1.476], [0.0, 4.174, -1.476], [-4.174, 12.524, -1.476], [-8.349, 12.524, -1.476], [-4.174, 6.262, 0.0], [-4.174, 10.436, 0.0], [0.0, 2.087, 0.0], [0.0, 6.262, 0.0], [-8.349, 10.436, 0.0], [-8.349, 14.611, 0.0], [2.087, 6.262, 1.476], [-2.087, 6.262, 1.476], [-6.262, 14.611, 1.476], [-10.436, 14.611, 1.476], [-2.087, 10.436, 1.476], [-6.262, 10.436, 1.476], [-2.087, 4.174, 2.952], [-2.087, 8.349, 2.952], [-10.436, 12.524, 2.952], [2.087, 4.174, 2.952], [-6.262, 8.349, 2.952], [-6.262, 12.524, 2.952], [4.174, 4.174, 4.428], [0.0, 4.174, 4.428], [-4.174, 12.524, 4.428], [-8.349, 12.524, 4.428], [0.0, 8.349, 4.428], [-4.174, 8.349, 4.428], [0.001, 2.08, 5.91], [0.031, 6.259, 5.876], [-8.412, 10.428, 5.893], [-8.355, 14.605, 5.906], [-4.146, 6.28, 5.948], [-4.183, 10.436, 5.94], [-6.301, 14.684, 7.415], [-10.429, 14.623, 7.395], [-2.074, 10.472, 7.404], [-6.343, 10.432, 7.334], [2.078, 6.185, 7.391], [-1.998, 6.208, 7.381], [-1.869, 8.35, 8.824], [-2.008, 4.108, 8.839], [-6.359, 12.524, 8.814], [-10.482, 12.57, 8.921], [2.114, 4.139, 8.934], [-6.31, 8.418, 8.974], [-4.423, 11.692, 10.231], [0.016, 3.366, 10.291], [-8.372, 12.371, 10.377], [-4.005, 4.638, 10.363], [0.014, 0.332, 10.532], [-3.64, 8.455, 10.618], [-6.483, 9.351, 11.378], [-7.755, 14.674, 12.649], [-0.24, 4.665, 12.718], [-8.499, 9.028, 12.844], [-2.248, 2.527, 12.827], [-1.65, 8.196, 12.902], [-5.101, 7.315, 12.927], [-3.878, 10.565, 12.96], [2.256, 4.098, 12.949], [-2.756, 5.096, 12.97], [-6.385, 11.188, 13.055], [-8.918, 11.607, 13.08], [1.488, 1.492, 13.293], [-0.372, 2.844, 14.636], [0.1, 6.499, 14.666], [-6.043, 12.98, 14.74], [-6.676, 9.218, 14.792], [-11.526, 12.172, 15.165], [-9.385, 14.206, 15.286], [-3.314, 7.837, 15.355], [-5.373, 5.722, 15.374], [-2.452, 4.907, 15.791], [2.236, 4.54, 15.785], [-4.074, 10.774, 15.85], [-8.658, 11.35, 15.917], [-7.162, 14.07, 17.286], [-0.998, 7.612, 17.254], [-5.54, 8.047, 17.315], [0.779, 1.819, 17.238], [-8.434, 8.959, 17.699], [-2.203, 2.629, 17.674], [-6.343, 11.047, 17.735], [-0.112, 4.717, 17.651], [-9.799, 12.513, 18.477], [-3.62, 6.057, 18.338], [-2.898, 9.567, 18.423], [3.37, 3.4, 18.364], [-6.756, 13.541, 20.058], [-0.507, 7.226, 20.013], [-5.929, 8.552, 20.076], [0.302, 2.204, 20.02], [-8.128, 10.738, 20.072], [-1.884, 4.428, 20.018], [-4.556, 11.354, 20.061], [1.659, 5.033, 20.018], [3.38, 3.355, 21.663], [-2.93, 9.653, 21.745], [-9.812, 12.418, 21.739], [-3.618, 6.172, 21.607], [-8.443, 8.951, 22.427], [-2.184, 2.635, 22.361], [-6.344, 11.029, 22.423], [-0.094, 4.738, 22.372], [-7.207, 13.989, 22.832], [-0.973, 7.71, 22.765], [0.754, 1.802, 22.819], [-5.534, 8.048, 22.842]]}, "structure_relaxed_in_r2scan": {"lattice_angstrom": [[4.174, 4.174, 0.0], [-12.523, 12.523, 0.0], [2.36, -5.634, 40.055]], "species": ["Sn", "Sn", "Sn", "Sn", "Hf", "Hf", "Hf", "Hf", "Hf", "Hf", "Hf", "Hf", "P", "Hf", "Hf", "Hf", "Hf", "Sn", "P", "Sn", "P", "P", "P", "Sn", "Hf", "In", "In", "In", "In", "In", "In", "P", "P", "P", "P", "P", "P", "In", "In", "In", "In", "In", "In", "P", "P", "P", "P", "P", "P", "In", "In", "In", "In", "In", "In", "P", "P", "P", "P", "P", "P", "In", "In", "In", "In", "In", "In", "P", "P", "P", "P", "P", "P", "In", "In", "In", "In", "In", "In", "P", "P", "P", "P", "P", "P", "In", "In", "In", "In", "In", "In", "P", "P", "P", "P", "P", "P", "In", "In", "In", "In", "In", "In", "P", "P", "P", "P", "P", "P", "In", "In", "In", "In", "In", "In", "Hf", "Sn", "P", "P", "P", "Sn", "Sn", "Hf", "Hf", "Hf", "P", "Hf", "P", "Hf", "Hf", "Hf", "Hf", "Hf", "Hf", "Hf", "Hf", "Sn", "Sn", "Sn", "Sn", "Sn", "Sn", "Sn", "Sn", "Hf", "Hf", "Hf", "Hf", "Hf", "Hf", "Hf", "Hf", "Hf", "Hf", "Hf", "Hf", "Sn", "Sn", "Sn", "Sn", "Hf", "Hf", "Hf", "Hf", "Hf", "Hf", "Hf", "Hf", "Sn", "Sn", "Sn", "Sn"], "cartesian_positions_angstrom": [[-4.822, 10.583, -15.905], [1.49, 4.37, -15.782], [-4.298, 5.972, -15.81], [-10.558, 12.237, -15.808], [-5.622, 13.497, -15.3], [0.656, 7.256, -15.263], [-1.427, 5.182, -15.228], [-7.694, 11.36, -15.251], [-6.26, 7.988, -14.734], [-8.986, 14.914, -14.65], [-0.045, 1.735, -14.656], [-2.725, 8.633, -14.641], [-8.111, 9.407, -13.406], [-4.98, 11.093, -13.075], [1.387, 4.622, -12.932], [-10.394, 12.083, -12.952], [-4.144, 5.931, -12.896], [-1.858, 3.497, -12.868], [-4.492, 8.485, -12.803], [-7.322, 13.208, -12.855], [3.843, 4.163, -12.711], [1.732, 2.092, -12.78], [-2.532, 10.385, -12.757], [-0.926, 6.87, -12.771], [-6.62, 8.436, -11.554], [-6.921, 11.183, -10.707], [-9.94, 10.551, -10.401], [-2.362, 6.114, -10.353], [-1.528, 2.157, -10.278], [-5.428, 5.944, -10.149], [1.283, 2.113, -10.131], [-6.224, 8.216, -9.022], [2.084, 4.221, -8.912], [-10.414, 12.586, -8.849], [-2.071, 8.17, -8.824], [-2.076, 4.158, -8.772], [-6.252, 12.752, -8.836], [-4.134, 12.485, -7.455], [-8.343, 12.62, -7.364], [0.012, 8.294, -7.317], [-4.184, 8.365, -7.414], [4.179, 4.154, -7.407], [0.039, 4.22, -7.364], [-8.326, 10.435, -5.959], [-8.355, 14.655, -5.858], [-4.185, 6.271, -5.916], [-4.18, 10.434, -5.923], [0.003, 2.092, -5.917], [0.005, 6.251, -5.844], [-6.262, 6.262, -4.428], [-6.262, 10.436, -4.428], [2.087, 6.262, -4.428], [-2.087, 6.262, -4.428], [-6.262, 14.611, -4.428], [-10.436, 14.611, -4.428], [-6.262, 8.349, -2.952], [-6.262, 12.524, -2.952], [-2.087, 4.174, -2.952], [-2.087, 8.349, -2.952], [-10.436, 12.524, -2.952], [2.087, 4.174, -2.952], [0.0, 8.349, -1.476], [-4.174, 8.349, -1.476], [4.174, 4.174, -1.476], [0.0, 4.174, -1.476], [-4.174, 12.524, -1.476], [-8.349, 12.524, -1.476], [-4.174, 6.262, 0.0], [-4.174, 10.436, 0.0], [0.0, 2.087, 0.0], [0.0, 6.262, 0.0], [-8.349, 10.436, 0.0], [-8.349, 14.611, 0.0], [2.087, 6.262, 1.476], [-2.087, 6.262, 1.476], [-6.262, 14.611, 1.476], [-10.436, 14.611, 1.476], [-2.087, 10.436, 1.476], [-6.262, 10.436, 1.476], [-2.087, 4.174, 2.952], [-2.087, 8.349, 2.952], [-10.436, 12.524, 2.952], [2.087, 4.174, 2.952], [-6.262, 8.349, 2.952], [-6.262, 12.524, 2.952], [4.174, 4.174, 4.428], [0.0, 4.174, 4.428], [-4.174, 12.524, 4.428], [-8.349, 12.524, 4.428], [0.0, 8.349, 4.428], [-4.174, 8.349, 4.428], [-0.01, 2.087, 5.897], [0.012, 6.265, 5.864], [-8.406, 10.434, 5.893], [-8.349, 14.604, 5.902], [-4.159, 6.286, 5.937], [-4.18, 10.442, 5.938], [-6.294, 14.686, 7.421], [-10.432, 14.638, 7.379], [-2.078, 10.492, 7.41], [-6.337, 10.458, 7.339], [2.058, 6.223, 7.372], [-2.019, 6.232, 7.369], [-1.878, 8.368, 8.832], [-2.008, 4.147, 8.82], [-6.354, 12.532, 8.85], [-10.531, 12.586, 8.902], [2.1, 4.171, 8.891], [-6.294, 8.445, 8.972], [-4.399, 11.683, 10.215], [0.032, 3.357, 10.217], [-8.437, 12.397, 10.358], [-4.0, 4.568, 10.38], [-0.042, 0.419, 10.503], [-3.6, 8.517, 10.643], [-6.436, 9.266, 11.417], [-7.797, 14.688, 12.738], [-0.233, 4.608, 12.692], [-8.495, 9.014, 12.833], [-2.185, 2.486, 12.842], [-1.653, 8.23, 12.974], [-4.997, 7.278, 12.984], [-3.788, 10.548, 12.95], [2.248, 4.077, 12.954], [-2.719, 4.99, 13.007], [-6.292, 11.168, 12.966], [-8.81, 11.565, 13.084], [1.564, 1.4, 13.314], [-0.33, 2.819, 14.656], [0.136, 6.428, 14.655], [-6.075, 12.974, 14.693], [-6.673, 9.227, 14.738], [-11.51, 12.14, 15.241], [-9.366, 14.156, 15.34], [-3.312, 7.829, 15.412], [-5.366, 5.729, 15.406], [-2.449, 4.904, 15.836], [2.256, 4.506, 15.82], [-4.09, 10.789, 15.849], [-8.656, 11.298, 15.934], [-7.119, 14.036, 17.286], [-0.965, 7.582, 17.24], [-5.579, 8.078, 17.289], [0.785, 1.816, 17.245], [-8.437, 8.944, 17.719], [-2.188, 2.615, 17.689], [-6.354, 11.045, 17.747], [-0.088, 4.697, 17.665], [-9.762, 12.525, 18.441], [-3.663, 6.077, 18.32], [-2.903, 9.548, 18.378], [3.413, 3.361, 18.378], [-6.804, 13.527, 20.076], [-0.504, 7.247, 20.028], [-5.89, 8.532, 20.085], [0.312, 2.194, 20.04], [-8.145, 10.72, 20.083], [-1.893, 4.44, 20.016], [-4.549, 11.334, 20.068], [1.674, 5.017, 20.035], [3.41, 3.343, 21.715], [-2.904, 9.574, 21.726], [-9.834, 12.441, 21.759], [-3.656, 6.17, 21.637], [-8.449, 8.944, 22.425], [-2.186, 2.638, 22.363], [-6.35, 11.014, 22.412], [-0.1, 4.74, 22.38], [-7.194, 13.954, 22.882], [-0.962, 7.666, 22.801], [0.738, 1.832, 22.859], [-5.558, 8.06, 22.876]]}}], "notes_on_the_results": {"notes": ["the chemical potentials given are in the middle of the range that the two crystals allow; the search could add or remove atoms at those, as if from a reservoir, and the interface energy includes what that gained; had the two crystals been their only source, with pure elements left over, the same cells would give about 0.0 J/m², or less if those elements reacted in turn", "in its cell the two crystals have mixed, so the interface isn't abrupt: the barrier there is that of the mixed layer found, and not of the contact's own crystal and face, and the interface energy includes the heat of that reaction, as far as this thin cell and short search let it go"]}, "run_times": ["structure search with the learned potential PET-MAD (172 atoms): 1,092 s on 16 vCPUs (AMD EPYC).", "r²SCAN relaxation in our DFT code (172 atoms): 359 s on 16 vCPUs (AMD EPYC).", "r²SCAN single point in our DFT code (172 atoms): 316 s on 60 vCPUs (AMD EPYC)."]}